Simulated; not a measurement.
{"formula": "RePO5", "space_group": "C2/c", "property": "orbital make-up of the electronic states", "method": {"name": "r²SCAN, with Löwdin's projections of the states", "program": "our DFT code", "known_error": "In our tests on 61 crystals, our DFT code and VASP agreed within 0.05 eV on a centre and 1 point on a share nine times in ten, but another choice of orbitals often changes a share by 10 to 60% of itself, and typically moves a centre by 0.1 eV, or by 0.3 for an early metal's d and 0.7 for a metal's p."}, "notes": ["Our DFT code projects the states on free atoms' orbitals, made orthogonal by Löwdin's method, and our own script averages over energy, so counts and shares are approximate.", "A shell's centre is the mean energy of the middle 80% of its filled states, over all its element's atoms, and its marks are the means around their 10% and 90% points. Its count includes its share of the bonds, so a formally empty shell has one too.", "Energies are from the valence-band top, and states are counted down to −12 eV. A shell may have gaps between its marks, so its centre is a mean and needn't be a level. Weight in a distant band can pull a mark far out, and the centre too.", "The shares of the highest filled and the lowest empty state are means over any states that are degenerate with them. Those within 0.3 eV can differ, since a flatter band nearby can outweigh that state.", "The rest of the states lies in shells that aren't named, such as most elements' outer s, or in no orbital, as between the atoms. Most metals' empty p shells aren't projected on, so their neighbours' counts and shares take in part of that weight.", "These states are calculated without spin–orbit coupling, which would split Re 5d, and could mix or swap the make-up of the band edges.", "The remaining notes are on the crystal's structure and ground state.", "The magnetic orders were compared without spin–orbit coupling, which is strong on Re, and can change which is lowest.", "r²SCAN can choose the wrong magnetic order, or give one to a crystal that really has none."], "caution": "Some of these results are doubtful; see the notes after them.", "values": {"filled_shells": {"Re 5d": {"electrons_per_atom": 4.4, "centre_eV": -5.57, "lower_mark_eV": -10.0, "upper_mark_eV": -0.9}, "P 3p": {"electrons_per_atom": 1.0, "centre_eV": -8.24, "lower_mark_eV": -10.2, "upper_mark_eV": -5.0}, "O 2p": {"electrons_per_atom": 4.8, "centre_eV": -6.09, "lower_mark_eV": -9.6, "upper_mark_eV": -3.7}}, "shares_within_0.3_eV_of_the_valence_band_top_percent": {"Re 5d": 62, "O 2p": 35, "P 3p": 1, "the rest": 3}, "shares_within_0.3_eV_of_the_conduction_band_bottom_percent": {"Re 5d": 63, "O 2p": 32, "P 3p": 1, "the rest": 3}, "shares_of_the_highest_filled_state_percent": {"Re 5d": 60, "O 2p": 37, "the rest": 3}, "shares_of_the_lowest_empty_state_percent": {"Re 5d": 65, "O 2p": 30, "P 3p": 2, "the rest": 3}}, "structure": {"cell": {"a": 12.215, "b": 12.767, "c": 5.254, "beta": 90.1}, "sites": [["Re", "8f", 0.1489, 0.0971, 0.2526], ["P", "8f", 0.1187, 0.2718, 0.7712], ["O", "4e", 0, 0.0794, 0.25], ["O", "4e", 0, 0.6767, 0.25], ["O", "8f", 0.1299, 0.2291, 0.0397], ["O", "8f", 0.1294, 0.1903, 0.5671], ["O", "8f", 0.1679, 0.0142, 0.9729], ["O", "8f", 0.1931, 0.3661, 0.7315]], "relaxed_in": "r²SCAN", "starting_structure": "a calculated one from the Materials Project"}, "ground_state": {"method": "r²SCAN", "program": "our DFT code", "energy_above_hull_meV_per_atom": 0, "magnetic_order": "antiferromagnetic"}, "notes_on_the_results": {"notes": ["What a shell has below the lowest energy that is counted, as in the 2s bands of N, O and F, is left out, so its count can be short. That limit may run through a band here, so the marks and centres of P 3p may depend on it.", "The remaining notes are on the crystal's structure and ground state.", "Without a U, the gap in r²SCAN of a compound with moments on an open d shell can be several times too narrow.", "Spin–orbit coupling takes the ground state's largest spin moment from 0.31 to 0.19 μB."]}, "run_times": {"this_property": ["Our DFT code, r²SCAN single point with density of states (28 atoms, 112 k-points, 539-point k-mesh for the density of states, spin-polarised): 6.9 min on 16 vCPUs (AMD EPYC)."]}}